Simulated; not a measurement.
{"formula": "ZnSeO4", "space_group": "Pnma", "property": "elastic stiffness", "method": {"name": "r²SCAN, from the stresses under strains of about 1% with the atoms relaxed, at 0 K", "program": "dft", "known_error": "In our tests of r²SCAN on semiconductors and insulators without moments, the bulk modulus was typically 6% from the measured one (167 crystals), and the shear modulus 4%, mostly too high (57)."}, "notes": ["The constants are the independent ones, in Voigt's notation, with x along a and y in the plane of a and b.", "The first three moduli are a polycrystal's, as Hill's means of Reuss's and Voigt's bounds, and they give the sound speeds and the Debye temperature. The hydrostatic bulk modulus is a single crystal's, in the limit of zero pressure. The minimum conductivity is Cahill's estimate of what vibrations alone would carry in the same solid fully disordered, at high temperature, and isn't the crystal's.", "An elastically stable crystal can still have unstable vibrations.", "The remaining notes are on the crystal's structure and ground state.", "The gap in r²SCAN is typically 20 to 30% too narrow, by our tests."], "structure": {"cell": {"a": 9.038, "b": 6.732, "c": 4.917}, "sites": [["Zn", "4a", 0, 0, 0], ["Se", "4c", 0.1803, 0.25, 0.4703], ["O", "4c", 0.1233, 0.25, 0.7899], ["O", "4c", 0.3646, 0.25, 0.4358], ["O", "8d", 0.1246, 0.045, 0.3241]], "relaxed_in": "r²SCAN", "starting_structure": "a calculated one from the Materials Project"}, "values": {"bulk_modulus_GPa": 69.3, "shear_modulus_GPa": 34.0, "young_modulus_GPa": 87.8, "poisson_ratio": 0.29, "elastically_stable": true, "elastic_constants_GPa": {"C11": 170, "C12": 48.2, "C13": 62.7, "C22": 92.8, "C23": 34.2, "C33": 107, "C44": 28.9, "C55": 34.1, "C66": 35.5}, "density_g_per_cm3": 4.63, "hydrostatic_bulk_modulus_GPa": 65.4, "bulk_modulus_bounds_GPa": [65.4, 73.3], "shear_modulus_bounds_GPa": [33.5, 34.6], "universal_anisotropy_index": 0.3, "bulk_over_shear_modulus": 2.04, "young_moduli_along_x_y_z_GPa": [123, 75.9, 80.1], "linear_compressibilities_along_x_y_z_per_TPa": [1.45, 7.8, 6.02], "longitudinal_sound_speed_km_per_s": 4.98, "transverse_sound_speed_km_per_s": 2.71, "mean_sound_speed_km_per_s": 3.03, "debye_temperature_K": 389, "minimum_lattice_thermal_conductivity_W_per_m_K": 1.1}, "ground_state": {"method": "r²SCAN", "program": "dft", "energy_above_hull_meV_per_atom": 0, "magnetic_order": "none"}, "run_times": {"this_property": ["r²SCAN relaxation in a fixed cell for the elastic constants, 7 runs (24 atoms, 72 k-points): from 8 s (2 steps) to 25 s (5 steps) on 16 vCPUs (AMD EPYC), summing to 2.0 min."]}}